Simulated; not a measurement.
{"formula": "Co3CuGa4", "space_group": "P4/mmm", "property": "plasma frequency and Fermi velocity", "method": {"name": "r²SCAN", "program": "The DFT code and BoltzTraP2 26.3.1", "known_error": "In our tests on 28 metals, its plasma frequencies missed the measured ones by 13% in the median and were mostly too high, most of all in the magnets Fe and FeSn, at 1.7 and 2.6 times the measured."}, "notes": ["BoltzTraP2 interpolated the bands from 731 irreducible k-points. The sums over the Fermi surface are at 300 K, without spin–orbit coupling. The plasma frequency is Drude's, unscreened. All electrons are taken to have one mean free path λ, which isn't calculated. Correlations that make electrons heavier are left out.", "These are the figures of the magnetic order that is given, and can change much with that order.", "The remaining notes are on the crystal's structure and ground state.", "r²SCAN puts the magnetic metals Cr, Fe and Co too low in energy beside many of their compounds, so one that has been made can seem unstable, most of all where that element is among its competing phases.", "r²SCAN can give a metal moments that are too large, or that the real one lacks, and can choose the wrong order."], "values": {"plasma_frequency_eV": 4.18, "rms_fermi_velocity_1e5_m_per_s": 5.14, "resistivity_times_mean_free_path_1e-16_ohm_m2": 14.8, "lowest_plasma_frequency_eV": 2.5, "highest_plasma_frequency_eV": 4.81, "resistivity_times_mean_free_path_along_best_axis_1e-16_ohm_m2": 11.2, "resistivity_times_mean_free_path_along_worst_axis_1e-16_ohm_m2": 42.4}, "structure": {"cell": {"a": 2.874, "c": 11.645}, "sites": [["Co", "1a", 0, 0, 0], ["Co", "2g", 0, 0, 0.2437], ["Cu", "1b", 0, 0, 0.5], ["Ga", "2h", 0.5, 0.5, 0.1217], ["Ga", "2h", 0.5, 0.5, 0.3632]], "relaxed_in": "r²SCAN", "starting_structure": "a calculated one from the Alexandria database"}, "ground_state": {"method": "r²SCAN", "program": "dft", "energy_above_hull_meV_per_atom": 43, "magnetic_order": "antiferromagnetic"}, "notes_on_the_results": {"notes": ["The plasma frequency is 4.81 eV in the ab plane and 2.50 along c, with a root mean square of 4.18. On their own k-mesh, these sums have 0.30 states per eV and atom at the Fermi level.", "The resistivity times λ is 11.2 × 10⁻¹⁶ Ω m² in the ab plane and 42.4 along c, with a harmonic mean of 14.8."]}, "run_times": {"this_property": ["r²SCAN single point with band energies, 8 runs (16 atoms, 576 k-points, spin-polarised): from 28 s (bands at 64 k-points) to 87 s (bands at 320 k-points) on 16 vCPUs (AMD EPYC), summing to 7.7 min.", "BoltzTraP2, band interpolation and Boltzmann transport, 4 runs (16 atoms, 24 bands): from 7 s (126 irreducible k-points) to 13 s (731 irreducible k-points) on 4 vCPUs (AMD EPYC), summing to 39 s.", "Together these used 2.1 vCPU-hours."]}}